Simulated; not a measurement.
{"formula": "NpIrAl4Si2", "space_group": "P4/mmm", "property": "electric field gradients and quadrupole couplings", "method": {"name": "r²SCAN", "program": "dft", "known_error": "These runs use the DFT code's usual PAW data, as the ground state did."}, "notes": ["The gradients are for atoms at rest. Vzz is the tensor's principal value of largest size. A coupling is the size of eQVzz/h, for the isotope's tabulated quadrupole moment Q (Stone, IAEA, INDC(NDS)-0833, 2021).", "Spin–orbit coupling is left out, which can move the gradients at and beside Np and Ir. In our tests it moved some heavy elements' by next to nothing, and Bi's in Bi₂Se₃ by over half.", "The remaining notes are on the crystal's structure and ground state.", "A partly filled 5f shell has several states in r²SCAN, and a calculation can end in one that is up to 0.1 eV per atom above the lowest, with another gap and another ranking of the magnetic orders. In our tests, r²SCAN's volumes for metals with moments on uranium, plutonium or americium ran from 6% too small to 15% too large.", "The ground state's moments on neptunium are the spins alone, without the orbital moments that spin–orbit coupling brings. The real moments on neptunium, and their order, may be quite different, and in many such metals they vanish.", "DFT can miss strong correlation in the 5f bands of neptunium, so the real states at the Fermi level may be quite different.", "r²SCAN can give a metal moments that are too large, or that the real one lacks, and can choose the wrong order."], "caution": "Some of these results are doubtful; see the notes after them.", "values": {"sites": {"Np": {"Vzz_1e21_V_per_m2": null}, "Ir": {"Vzz_1e21_V_per_m2": 11.3, "asymmetry": 0.23, "Vzz_axis": "along c", "isotope": "191Ir", "quadrupole_coupling_size_MHz": 223, "highest_NQR_line_MHz": 113}, "Al": {"Vzz_1e21_V_per_m2": 3.43, "asymmetry": 0.81, "isotope": "27Al", "quadrupole_coupling_size_MHz": 12.1, "highest_NQR_line_MHz": 3.31}, "Si": {"Vzz_1e21_V_per_m2": -0.4, "asymmetry": 0.21}}}, "structure": {"cell": {"a": 4.194, "c": 8.001}, "sites": [["Np", "1a", 0, 0, 0], ["Ir", "1b", 0, 0, 0.5], ["Al", "4i", 0, 0.5, 0.3309], ["Si", "2h", 0.5, 0.5, 0.1415]], "relaxed_in": "r²SCAN", "starting_structure": "a calculated one, made by putting other elements into a structure from the Materials Project or the Crystallography Open Database and relaxing it with the learned potential PET-OMat"}, "ground_state": {"method": "r²SCAN", "program": "dft", "energy_above_hull_meV_per_atom": 0, "magnetic_order": "antiferromagnetic", "kind_of_order_is_decided_in_this_method": false}, "notes_on_the_results": {"notes": ["In 10²¹ V/m², Vzz comes out as +13.9 (asymmetry 0.28) at Np. That isn't given as a value, since the f shell may be partly filled, and this calculation can't be relied on for which of its orbitals are filled.", "By Löwdin's projections in the DFT code, Ir's d orbitals hold 8.27 electrons, and dxy + dx²−y² − (dxz + dyz)/2 − dz² is +0.02, with z along the axis of Vzz. These counts move charge from anions to cations, so they compare only between sites with like neighbours, and to about 0.03 electron. A positive imbalance makes Vzz more positive, but uneven p orbitals, which aren't counted, often outweigh it.", "The gradient at Ir is less sure than the known error says.", "At Al and Si, a coarser mesh of k-points may change the gradient by up to a quarter, or by 0.04 × 10²¹ V/m² where it is small.", "The gradients are those of the magnetic state, whose order, uneven filling of the orbitals or slight distortion can give a site a gradient or an asymmetry that the structure's symmetry forbids. Where it makes a site's atoms differ, the largest is given. Vzz runs from +3.31 to +3.43 at Al. An NQR line leaves out the hyperfine field of that order, which would split it.", "Where the asymmetry is near 1, Vzz's sign and axis say little.", "The remaining notes are on the crystal's structure and ground state.", "The magnetic order is undecided, since the lowest states are too close to rank with confidence.", "In its magnetic order, a distortion strains the crystal by up to 0.6%, which is averaged out in the structure that is given."]}, "run_times": {"this_property": ["r²SCAN single point with electric field gradients (16 atoms, 660 k-points, spin-polarised): 47 s on 16 vCPUs (Intel Xeon).", "r²SCAN single point with electric field gradients on a coarser k-mesh as a check (16 atoms, 300 k-points, spin-polarised): 64 s on 4 vCPUs (Intel Xeon).", "r²SCAN single point (16 atoms, 300 k-points, spin-polarised): 36 s on 16 vCPUs (Intel Xeon).", "Together these used 26 vCPU-minutes."]}}